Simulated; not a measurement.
{"formula": "Er3CuSnS7", "space_group": "P6_3", "property": "electric field gradients and quadrupole couplings", "method": {"name": "r²SCAN", "program": "our DFT code", "known_error": "In our tests on 74 crystals, 83 quadrupole couplings of various elements lay typically 10% from the measured ones, and within 25% four times in five, though small ones can be far off."}, "notes": ["The gradients are for atoms at rest. Vzz is the tensor's principal value of largest size. A coupling is the size of eQVzz/h, for the isotope's tabulated quadrupole moment Q (Stone, IAEA, INDC(NDS)-0833, 2021). A site's number counts its element's sites in the structure's order.", "Spin–orbit coupling is left out, which can move the gradients at and beside Sn. In our tests it moved some heavy elements' by next to nothing, and Bi's in Bi₂Se₃ by over half.", "Any hyperfine field from the 4f moments of Er is left out.", "The remaining notes are on the crystal's structure and ground state.", "Er is calculated as trivalent, with its 4f electrons held in the core, so their moment and levels are left out. Its PAW file is pslibrary's, regenerated with an added f projector that was set by agreement with VASP.", "r²SCAN puts Cu's and Ag's filled d levels too high, so such a compound's gap is typically 0.6 to 1.1 eV too narrow, and can close.", "The ground state's values with spin–orbit coupling are our DFT code's without it, plus the changes that VASP finds in r²SCAN, since our DFT code can't add it with our PAW files that hold 4f electrons in the core."], "values": {"sites": {"Er": {"Vzz_1e21_V_per_m2": null}, "Cu": {"Vzz_1e21_V_per_m2": 9.98, "asymmetry": 0.0, "Vzz_axis": "along c", "isotope": "63Cu", "quadrupole_coupling_size_MHz": 53.1, "highest_NQR_line_MHz": 26.5}, "Sn": {"Vzz_1e21_V_per_m2": -3.56, "asymmetry": 0.0}, "S1": {"Vzz_1e21_V_per_m2": 14.2, "asymmetry": 0.0, "isotope": "33S", "quadrupole_coupling_size_MHz": 23.8, "highest_NQR_line_MHz": 11.9}, "S2": {"Vzz_1e21_V_per_m2": 11.1, "asymmetry": 0.12, "isotope": "33S", "quadrupole_coupling_size_MHz": 18.6, "highest_NQR_line_MHz": 9.3}, "S3": {"Vzz_1e21_V_per_m2": 2.95, "asymmetry": 0.4, "isotope": "33S", "quadrupole_coupling_size_MHz": 4.95, "highest_NQR_line_MHz": 2.54}}}, "structure": {"cell": {"a": 9.634, "c": 6.234}, "sites": [["Er", "6c", 0.1553, 0.3604, 0], ["Cu", "2a", 0, 0, 0.1217], ["Sn", "2b", "1/3", "2/3", 0.4358], ["S", "2b", "1/3", "2/3", 0.8182], ["S", "6c", 0.0817, 0.5592, 0.2521], ["S", "6c", 0.1191, 0.2628, 0.5859]], "relaxed_in": "r²SCAN", "starting_structure": "a calculated one from the Materials Project"}, "ground_state": {"method": "r²SCAN", "program": "our DFT code", "energy_above_hull_meV_per_atom": 31, "magnetic_order_without_4f_moments": "none"}, "notes_on_the_results": {"notes": ["In 10²¹ V/m², Vzz comes out as −11.2 (asymmetry 0.17) at Er. That isn't given as a value, since the 4f electrons are frozen as a round shell, which leaves out their own gradient.", "By Löwdin's projections, Cu's d orbitals hold 9.75 electrons, and dxy + dx²−y² − (dxz + dyz)/2 − dz² is −0.09, with z along the axis of Vzz. These counts move charge from anions to cations, so they compare only between sites with like neighbours, and to about 0.03 electron. A positive imbalance makes Vzz more positive, but uneven p orbitals, which aren't counted, often outweigh it."]}, "run_times": {"this_property": ["Our DFT code, r²SCAN single point with electric field gradients (24 atoms, 96 k-points): 46 s on 4 vCPUs (AMD EPYC).", "Our DFT code, r²SCAN single point (24 atoms, 96 k-points): 61 s on 4 vCPUs (AMD EPYC).", "Together these used 7.1 vCPU-minutes."]}}